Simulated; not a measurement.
{"formula": "ScTaAl2", "space_group": "Pmmm", "property": "orbital make-up of the electronic states", "method": {"name": "r²SCAN, with Löwdin's projections of the states", "program": "our DFT code", "known_error": "In our tests on 61 crystals, our DFT code and VASP agreed within 0.05 eV on a centre and 1 point on a share nine times in ten, but another choice of orbitals often changes a share by 10 to 60% of itself, and typically moves a centre by 0.1 eV, or by 0.3 for an early metal's d and 0.7 for a metal's p."}, "notes": ["Our DFT code projects the states on free atoms' orbitals, made orthogonal by Löwdin's method, and our own script averages over energy, so counts and shares are approximate.", "A shell's centre is the mean energy of the middle 80% of its filled states, over all its element's atoms, and its marks are the means around their 10% and 90% points. Its count includes its share of the bonds, so a formally empty shell has one too.", "Energies are from the Fermi level, and states are counted down to −17 eV. A shell may have gaps between its marks, so its centre is a mean and needn't be a level. Weight in a distant band can pull a mark far out, and the centre too.", "Densities of states are of both spins, and are converged to about 5%, except beside narrow peaks and in dips. Those at the Fermi level are averaged over about 0.1 eV, so beside a steep edge they take in its tail.", "The rest of the states lies in shells that aren't named, such as most elements' outer s, or in no orbital, as between the atoms. Most metals' empty p shells aren't projected on, so their neighbours' counts and shares take in part of that weight.", "The d shell of Sc is wide enough to take in part of the neighbours' states, so its weight in the filled states and at the Fermi level can be too high.", "These states are calculated without spin–orbit coupling, which would split Ta 5d.", "The remaining notes are on the crystal's structure and ground state.", "r²SCAN can give a metal moments that are too large, or that the real one lacks, and can choose the wrong order."], "caution": "The crystal's structure or ground state is in some doubt; see the notes after the results.", "structure": {"cell": {"a": 2.917, "b": 4.086, "c": 5.949}, "sites": [["Sc", "1a", 0, 0, 0], ["Ta", "1c", 0, 0, 0.5], ["Al", "2t", 0.5, 0.5, 0.2704]], "relaxed_in": "r²SCAN", "starting_structure": "a calculated one from the Alexandria database"}, "values": {"filled_shells": {"Sc 3d": {"electrons_per_atom": 2.0, "centre_eV": -1.68, "lower_mark_eV": -4.6, "upper_mark_eV": -0.3}, "Ta 5d": {"electrons_per_atom": 4.2, "centre_eV": -2.04, "lower_mark_eV": -4.9, "upper_mark_eV": -0.4}, "Al 3p": {"electrons_per_atom": 2.3, "centre_eV": -3.06, "lower_mark_eV": -6.6, "upper_mark_eV": -0.9}}, "states_at_the_fermi_level_per_eV_per_atom": 0.51, "mean_states_per_eV_per_atom_in_ranges_from_the_fermi_level": {"−1.5 to 0 eV": 0.62, "−0.3 to 0 eV": 0.6, "0 to 0.3 eV": 0.46, "0 to 1.5 eV": 0.56}, "shares_at_the_fermi_level_percent": {"Ta 5d": 41, "Sc 3d": 31, "Al 3p": 19, "the rest": 8}, "states_at_the_fermi_level_per_eV_per_atom_of_its_element": {"Sc 3d": 0.63, "Ta 5d": 0.84, "Al 3p": 0.2}}, "ground_state": {"method": "r²SCAN", "program": "our DFT code", "energy_above_hull_meV_per_atom": 96, "magnetic_order": "antiferromagnetic", "kind_of_order_is_decided_in_this_method": false}, "notes_on_the_results": {"notes": ["Within 1.5 eV of the Fermi level the density of states, per eV and atom and averaged over about 0.1 eV, is highest (0.75) at −0.45 eV. Within 1.5 eV of the Fermi level it is lowest (0.45) at +0.20 eV.", "The remaining notes are on the crystal's structure and ground state.", "The magnetic order is undecided, since the lowest states are too close to rank with confidence."]}, "run_times": {"this_property": ["Our DFT code, r²SCAN single point with density of states (8 atoms, 324 k-points, 2,112-point k-mesh for the density of states, spin-polarised): 32 s on 16 vCPUs (Intel Xeon)."]}}